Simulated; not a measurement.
{"formula": "ZrRu", "space_group": "Pm-3m", "property": "surface energy and work function", "of": {"face": "(1 1 0)", "termination": "ZrRu, with ZrRu at 2.30 Å beneath it as cut"}, "method": {"name": "r²SCAN on a slab", "program": "dft", "known_error": "In our r²SCAN tests, work functions were 0.2 eV too low on average and up to 0.7 (37 faces of 16 crystals), and five elements' mean surface energies within 21% of measurement; compounds' are untested."}, "notes": ["The surface stress is rough: in our test on one face of a metal, it went from 0.8 to 1.9 N/m with the mesh and the thickness.", "The cut breaks 26.6 Zr–Ru (2.82 Å), 13.3 Ru–Ru (3.26 Å) and 13.3 Zr–Zr (3.26 Å) bonds per nm², for the two new faces together.", "The slab is bare and stoichiometric. A learned potential (PET-OMat) chose its cut and starting positions, from which r²SCAN relaxed it. A reconstruction may have been missed, and no other thickness was tried."], "structure": {"cell": {"a": 3.259}, "sites": [["Zr", "1a", 0, 0, 0], ["Ru", "1b", 0.5, 0.5, 0.5]], "relaxed_in": "r²SCAN", "starting_structure": "a measured one from the Crystallography Open Database", "slab": {"atoms": 14, "thickness_A": 16.1, "surface_cell": {"a": 3.26, "b": 4.61, "gamma": 90.0}}}, "values": {"surface_energy_J_per_m2": 2.27, "work_function_eV": 4.19, "tensile_surface_stress_averaged_over_directions_N_per_m": 3.1, "outer_atoms_move_out_from_slab_middle_A": {"Zr": 0.04, "Ru": -0.2}}, "ground_state": {"method": "r²SCAN", "program": "dft", "energy_above_hull_meV_per_atom": 0, "magnetic_order": "none"}, "run_times": {"this_property": ["The learned potential PET-OMat, first guess at the structure, which DFT may not use (2 atoms): 10 s on 4 vCPUs (AMD EPYC).", "The learned potential PET-OMat, screening and relaxations of candidate slabs, 3 runs (at most 112 atoms): from 16 s (1 face) to 37 s (7 faces) on 16 vCPUs, summing to 72 s.", "r²SCAN relaxation in a fixed cell (14 atoms, 96 k-points, cell with vacuum, 5 steps): 52 s on 4 vCPUs (Intel Xeon 6975P-C).", "r²SCAN relaxation in a fixed cell, 3 runs (cell with vacuum): from 16 s (16 atoms, 64 k-points, 4 steps) to 38 s (32 atoms, 40 k-points, 6 steps) on 16 vCPUs (AMD EPYC), summing to 72 s.", "r²SCAN single point, 6 runs: from 14 s (4 atoms, 2,880 k-points) to 73 s (14 atoms, 204 k-points, cell with vacuum) on 4 vCPUs, summing to 3.8 min.", "r²SCAN single point, 2 runs (cell with vacuum): 21 s (20 atoms, 144 k-points) and 38 s (32 atoms, 84 k-points) on 16 vCPUs (AMD EPYC).", "Together these used 73 vCPU-minutes.", "These runs were for 4 cuts of its faces together."]}}